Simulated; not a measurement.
{"formula": "Ac2Al3Si", "space_group": "Pmm2", "property": "electric field gradients and quadrupole couplings", "method": {"name": "r²SCAN", "program": "dft", "known_error": "In our tests on 74 crystals, 83 quadrupole couplings of various elements lay typically 10% from the measured ones, and within 25% four times in five, though small ones can be far off."}, "notes": ["The gradients are for atoms at rest. Vzz is the tensor's principal value of largest size. A coupling is the size of eQVzz/h, for the isotope's tabulated quadrupole moment Q (Stone, IAEA, INDC(NDS)-0833, 2021). A site's number counts its element's sites in the structure's order.", "We haven't compared a gradient at Ac1 and Ac2 with measurement, so the known error doesn't cover it.", "The values leave out spin–orbit coupling."], "caution": "Some of these results are doubtful; see the notes after them.", "values": {"sites": {"Ac1": {"Vzz_1e21_V_per_m2": -6.7, "asymmetry": 0.75}, "Ac2": {"Vzz_1e21_V_per_m2": 8.36, "asymmetry": 0.96}, "Al1": {"Vzz_1e21_V_per_m2": 0.96, "asymmetry": 0.17, "Vzz_axis": "along a", "isotope": "27Al", "quadrupole_coupling_size_MHz": 3.4, "highest_NQR_line_MHz": 1.02}, "Al2": {"Vzz_1e21_V_per_m2": 0.94, "asymmetry": 0.43, "Vzz_axis": "along b", "isotope": "27Al", "quadrupole_coupling_size_MHz": 3.35, "highest_NQR_line_MHz": 0.971}, "Al3": {"Vzz_1e21_V_per_m2": -1.07, "asymmetry": 0.11, "Vzz_axis": "along a", "isotope": "27Al", "quadrupole_coupling_size_MHz": 3.8, "highest_NQR_line_MHz": 1.14}, "Si": {"Vzz_1e21_V_per_m2": -1.14, "asymmetry": 0.83}}}, "structure": {"cell": {"a": 4.407, "b": 4.746, "c": 7.622}, "sites": [["Ac", "1a", 0, 0, 0], ["Ac", "1c", 0.5, 0, 0.4877], ["Al", "1b", 0, 0.5, 0.3247], ["Al", "1b", 0, 0.5, 0.6637], ["Al", "1d", 0.5, 0.5, 0.8317], ["Si", "1d", 0.5, 0.5, 0.1592]], "relaxed_in": "r²SCAN", "starting_structure": "a calculated one from the Alexandria database"}, "ground_state": {"method": "r²SCAN", "program": "dft", "energy_above_hull_meV_per_atom": 0, "magnetic_order": "none"}, "notes_on_the_results": {"notes": ["By Löwdin's projections, Al1's p orbital along the axis of Vzz holds 0.64 electrons, and the two across it 0.78 each on average; Al2's p orbital along the axis of Vzz holds 0.80 electrons, and the two across it 0.75 each on average; Al3's p orbital along the axis of Vzz holds 0.76 electrons, and the two across it 0.75 each on average. These counts move charge from anions to cations, so they compare only between sites with like neighbours, and to about 0.03 electron. In our tests an imbalance of under 0.2 electron followed the gradient poorly.", "At Ac1, Ac2 and Si, a coarser mesh of k-points may change the gradient by up to a quarter, or by 0.04 × 10²¹ V/m² where it is small.", "Where the asymmetry is near 1, Vzz's sign and axis say little."]}, "run_times": {"this_property": ["r²SCAN single point with electric field gradients (6 atoms, 2,464 k-points): 23 s on 16 vCPUs (Intel Xeon).", "r²SCAN single point with electric field gradients (6 atoms, 1,176 k-points): 18 s on 4 vCPUs (AMD EPYC).", "r²SCAN single point (6 atoms, 560 k-points): 13 s on 4 vCPUs (AMD EPYC).", "Together these used 8.2 vCPU-minutes."]}}